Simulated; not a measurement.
{"title": "B₂H₆(g) → BH₃* + BH₃(g), at the two atoms of one dimer (bare Si and bare Si) on otherwise H-covered Si₀.₇₅Ge₀.₂₅(001)-2×1, strained to the lattice of Si (−1.0%)", "sort": "dissociative adsorption", "process": "epitaxy on Si₀.₇₅Ge₀.₂₅ from the vapour, or its doping, pretreatment or contamination", "equation": "B₂H₆(g) → BH₃* + BH₃(g)", "surface": "H-covered Si₀.₇₅Ge₀.₂₅(001)-2×1, strained to the lattice of Si (−1.0%): rows of dimers, eight to a cell. Each dangling bond bears H, except at the reacting site. The site is the two atoms of one dimer (Si and Si), which are bare. What it costs to uncover a site isn't counted. In the equation, * marks a group on the surface.", "molecules": ["diborane"], "series": [{"series": "dissociative adsorption, as the crystal changes (reaction: B₂H₆(g) → BH₃* + BH₃(g); face: (001)-2×1; cover of the other sites: H; strain: that of growth on Si; at the two atoms of one dimer (bare Si and bare Si))", "what_changes": "the crystal", "here": "Si₀.₇₅Ge₀.₂₅"}, {"series": "dissociative adsorption, as the reaction changes (crystal: Si₀.₇₅Ge₀.₂₅; face: (001)-2×1; cover of the other sites: H; strain: that of growth on Si; at the two atoms of one dimer (bare Si and bare Si))", "what_changes": "the reaction", "here": "B₂H₆(g) → BH₃* + BH₃(g)"}, {"series": "dissociative adsorption, as the site's atoms change (reaction: B₂H₆(g) → BH₃* + BH₃(g); crystal: Si₀.₇₅Ge₀.₂₅; face: (001)-2×1; cover of the other sites: H; site: the two atoms of one dimer; strain: that of growth on Si)", "what_changes": "the site's atoms", "here": "at the two atoms of one dimer (bare Si and bare Si)"}, {"series": "dissociative adsorption, as the strain changes (reaction: B₂H₆(g) → BH₃* + BH₃(g); crystal: Si₀.₇₅Ge₀.₂₅; face: (001)-2×1; cover of the other sites: H; at the two atoms of one dimer (bare Si and bare Si))", "what_changes": "the strain", "here": "that of growth on Si"}], "method": {"slab": "The slab has 7 atomic layers, and was built, before its strain, at the weighted mean of the r²SCAN+rVV10 lattice constants of Si and Ge. Its atoms are in one fixed random arrangement, apart from the site's, and other arrangements would give other values. Its lowest two layers are held, as is the underside's ending of H. The top's reconstruction and cover were chosen, and weren't tested against others. For this record DFT relaxed all but the 64 held atoms of the slab's 158 (Ge₂₇Si₈₅H₄₆), in a periodic cell of 15.37 by 15.37 Å at 90° (2.36 nm²) that is 25 Å high.", "dft": "Plane-wave PAW DFT in our DFT code, with a cutoff of 510 eV (around which the plane waves fade out), the single k-point (0.25, 0.25), Gaussian smearing of 0.02 eV and a dipole correction. Each gas is one molecule in a box, at the same cutoff. Structures were converged on r²SCAN+rVV10's own forces, to 0.03 eV/Å unless a doubt says otherwise, by our optimiser, in which a learned potential only chooses the next point. Each energy is then a single point with a search for lower electronic states, magnetic ones included. The values in HSE06-D3(BJ), rev-vdW-DF2, RPBE and ωB97M-V are such single points on r²SCAN+rVV10's structures, and not those methods' own minima or saddles. RPBE has no dispersion term, so can put a state that dispersion binds, as it does a large adsorbed molecule, far too high.", "search": "Paths were searched with the potential PET-MAD (PET-MAD-S 1.6, learned from r²SCAN without spin), with D3(BJ) added. From 2 choices of reacting atoms it relaxed 308 poses with the bonds half made, tried to climb from 33 of them to saddles, and drove the bonds from 30 other starts, and found 7 paths, repeats included. 3 of the lowest paths were then tried in DFT. A path, or another reaction altogether, may exist.", "zero_point_terms": "They are harmonic, from the vibrations of 12 atoms at and around the reacting bonds, with all the others held. Each is for r²SCAN+rVV10's own states, and needn't suit a method whose value is between others.", "warnings": "The optimiser's points go through the program's interface for dynamics, which can warn of a trajectory's energy whenever the search jumps to an unrelated structure. A real change of electronic state at a given structure shows against its single point, and is then listed as a doubt."}, "known_errors": ["This sort of step missed our check against measurements. Against 3 measured activation energies of hydrides' and HCl's sticking on Si(001) and Ge(001), with zero-point terms added and the lowest of our mechanisms for each, r²SCAN+rVV10 was off by 0.33 eV on average (98% of their mean size), and too low in each. On the same structures the error was 0.26 eV (77%) in HSE06-D3(BJ), 0.21 eV (62%) in rev-vdW-DF2, 0.19 eV (57%) in RPBE. An apparent activation energy of sticking is only a rough measure of the saddle's energy from the gas.", "In 94 random steps of this kind, a second search with two to four times the tries found a path more than 0.1 eV lower, or one with no barrier, in 6, where barriers averaged 1.0 eV. Six slower ones hadn't ended, and neither search can find a mechanism that wasn't among its routes.", "On our structures, mostly of non-metals, VASP's single points repeated 133 of r²SCAN+rVV10's barriers to 0.008 eV on average (1% of their mean size), and 159 reaction energies to 0.012 eV (1%). A finer k-mesh moved such values by under 0.01 eV on average (under 1%), and by 0.17 eV at most.", "Energies are electronic ones, extrapolated to no smearing, with no zero-point, thermal or entropy terms and no spin–orbit coupling. They hold for this slab and coverage, and the slab's size wasn't varied for this case."], "reacting_bonds": {"where_the_product's_search_began": "one BH₃ stays on a surface Si atom", "bonds_to_form": ["B159–Si11"], "bonds_to_break": ["B159–B160", "B159–H161", "B160–H162"]}, "outcome": "No path for this step was found, so the barrier is unknown. One search ended thus: “What was to leave only moved into another bond.” The product is the lowest that a separate search with the potential found, relaxed by DFT.", "values": [{"quantity": "barrier", "definition": "No path was found.", "eV": null}, {"quantity": "adsorption energy", "definition": "The energy of the adsorbed complex less that of the reactants apart. It's negative where the gas binds, before it reacts. Only places near the reacting sites were searched.", "eV": {"r²SCAN+rVV10": -0.27, "HSE06-D3(BJ)": -0.37, "rev-vdW-DF2": -0.29, "RPBE": 0.24, "ωB97M-V": -0.36}, "agreement": "The slab's 4 methods with dispersion agree on the sign, and span 0.10 eV, or 37% of r²SCAN+rVV10's value. RPBE, without dispersion, has the opposite sign to r²SCAN+rVV10.", "zero_point_term_to_add_eV": {"r²SCAN+rVV10": 0.02}}, {"quantity": "reaction energy", "definition": "The energy of the products apart less that of the reactants apart. It's negative where the step releases energy.", "eV": {"r²SCAN+rVV10": -0.12, "HSE06-D3(BJ)": -0.06, "rev-vdW-DF2": 0.02, "RPBE": 0.22, "ωB97M-V": -0.24}, "agreement": "The slab's 4 methods with dispersion lie on both sides of zero, and span 0.26 eV, or 217% of r²SCAN+rVV10's value. RPBE, without dispersion, has the opposite sign to r²SCAN+rVV10.", "zero_point_term_to_add_eV": {"r²SCAN+rVV10": -0.18}}], "notes": ["HSE06-D3(BJ)'s values are less sure, since the program warned of the adsorbed complex (dispersion reference change)."], "states": {"about": "All of these are r²SCAN+rVV10's, unless a key names another method. An atom's number is its place in the cell, and a bonded neighbour is any atom within about 1.3 times the sum of the covalent radii, which at a saddle can be a mere contact. Energies count from the surface before the step, with any arriving gas far away. Stiff vibrations are the harmonic ones above 1300 cm⁻¹, of the atoms around the reacting bonds alone. Bader's charges are left out where their basins were doubtful, and on a slab with covalent bonds between like atoms, where their signs can mislead. Löwdin's are on another scale, and are too positive by the electrons that their orbitals miss, as their mean shows. A slab's gap and edges are those of the whole thin slab at its k-points, surface states and underside included, so they aren't the material's own. Those points omit Γ, so they can overstate even the slab's gap, and serve only to compare states. Where a molecule has no bound empty level, its LUMO is a state of its box. The dipole is the whole cell's, and is positive where its positive end is on top.", "in_order": [{"state": "the surface before the step", "is": "a minimum", "bonded_neighbours_Å": {"Si11": "Si12 2.30, Si27 2.32, Ge23 2.35"}, "loewdin_charges_e": {"Si11": 0.24, "mean of all atoms": 0.04}, "gap_eV": {"r²SCAN+rVV10": 1.26, "HSE06-D3(BJ)": 1.65}, "band_edges_from_the_vacuum_eV": {"r²SCAN+rVV10": {"highest_filled": -5.14, "lowest_empty": -3.89}, "HSE06-D3(BJ)": {"highest_filled": -5.33, "lowest_empty": -3.68}}, "dipole_e_Å": 0.17}, {"state": "the arriving gas", "is": "a molecule of B₂H₆", "lengths_Å": {"B159–B160": 1.75, "B159–H161": 1.31, "B160–H162": 1.31}, "stiff_vibrations_per_cm": [1711, 1884, 2027, 2189, 2600, 2614, 2691, 2706], "bonded_neighbours_Å": {"B159": "H163 1.19, H164 1.19, H162 1.31, H161 1.31, B160 1.75", "B160": "H166 1.19, H165 1.19, H161 1.31, H162 1.31, B159 1.75", "H161": "B160 1.31, B159 1.31", "H162": "B159 1.31, B160 1.31"}, "loewdin_charges_e": {"B159": -0.15, "B160": -0.15, "H161": 0.21, "H162": 0.21, "mean of all atoms": 0.05}, "homo_lumo_gap_eV": {"r²SCAN+rVV10": 6.54, "HSE06-D3(BJ)": 7.48}}, {"state": "the adsorbed complex", "is": "a minimum off the path, the lowest that was found with the gas whole, which may lie at another site", "energy_eV": -0.27, "lengths_Å": {"B159–B160": 1.74, "B159–H161": 1.3, "B160–H162": 1.33, "H164–Si12": 2.06, "B159–Si12": 3.16}, "stiff_vibrations_per_cm": [1674, 1843, 2061, 2178, 2368, 2616, 2682, 2709], "bonded_neighbours_Å": {"Si12": "Si28 2.34, Si24 2.34, Si11 2.34", "B159": "H163 1.19, H164 1.22, H162 1.30, H161 1.30, B160 1.74", "B160": "H165 1.19, H166 1.19, H161 1.33, H162 1.33, B159 1.74", "H161": "B159 1.30, B160 1.33", "H162": "B159 1.30, B160 1.33", "H164": "B159 1.22"}, "loewdin_charges_e": {"Si12": 0.26, "B159": -0.11, "B160": -0.15, "H161": 0.22, "H162": 0.22, "H164": 0.02, "mean of all atoms": 0.04}, "gap_eV": {"r²SCAN+rVV10": 1.4, "HSE06-D3(BJ)": 1.81}, "dipole_e_Å": 0.34}, {"state": "the surface after the step", "is": "a minimum", "lengths_Å": {"B159–Si11": 2.25}, "stiff_vibrations_per_cm": [1307, 1720, 2520, 2612], "bonded_neighbours_Å": {"Si11": "H162 1.61, B159 2.25, Si27 2.32, Si12 2.35, Ge23 2.36", "B159": "H164 1.20, H163 1.20, H162 1.42, Si12 2.04, Si11 2.25", "H162": "B159 1.42, Si11 1.61"}, "loewdin_charges_e": {"Si11": 0.33, "B159": -0.49, "H162": 0.09, "mean of all atoms": 0.04}, "gap_eV": {"r²SCAN+rVV10": 1.97, "HSE06-D3(BJ)": 2.42}, "band_edges_from_the_vacuum_eV": {"r²SCAN+rVV10": {"highest_filled": -5.32, "lowest_empty": -3.35}, "HSE06-D3(BJ)": {"highest_filled": -5.56, "lowest_empty": -3.14}}, "dipole_e_Å": 0.12, "other_bonds_since_the_reactants": "Si11–H162 and Si12–B159 formed"}, {"state": "the leaving gas", "is": "a molecule of BH₃", "stiff_vibrations_per_cm": [2563, 2692, 2693], "bonded_neighbours_Å": {"B160": "H166 1.19, H165 1.19, H161 1.19", "H161": "B160 1.19"}, "loewdin_charges_e": {"B160": 0.02, "H161": 0.06, "mean of all atoms": 0.05}, "homo_lumo_gap_eV": {"r²SCAN+rVV10": 6.27, "HSE06-D3(BJ)": 7.17}}]}, "structures": {"about": "Positions in Å of the reacting groups and the atoms that hold them, with the vacuum along +z. The slab is periodic in its plane, so two bonded atoms may be printed a cell apart. The minima and saddles are r²SCAN+rVV10's.", "the surface before the step": "Si11 8.80 7.73 14.73; Si12 11.01 7.70 15.36; Ge23 7.78 5.75 13.98; Si27 7.83 9.67 13.91", "the surface after the step": "Si11 8.59 7.73 14.93; Si12 10.93 7.70 15.15; Ge23 7.80 5.73 13.95; Si27 7.84 9.68 13.91; B159 9.79 7.74 16.84; H162 8.40 7.76 16.52; H163 9.80 8.79 17.42; H164 9.77 6.71 17.45"}, "run_times": ["relaxations with the learned potential PET-MAD and D3(BJ) (158 atoms): 23 s on 8 vCPUs (AMD EPYC).", "r²SCAN+rVV10 relaxation in our DFT code, with the learned potential PET-MAD choosing the steps, 20 runs (158 to 166 atoms): 45 to 555 s each on 16 vCPUs (AMD EPYC, Intel Xeon).", "r²SCAN+rVV10 single point in our DFT code, with a search for lower electronic states, 20 runs (158 to 166 atoms): 116 to 636 s each on 16 vCPUs (AMD EPYC, Intel Xeon).", "search for the step's paths with the learned potential PET-MAD and D3(BJ), 2 runs (166 atoms): 4,454 to 8,158 s each on 16 vCPUs (Intel Xeon).", "r²SCAN+rVV10 relaxation of a molecule in our DFT code, with the learned potential PET-MAD choosing the steps, 2 runs (4 to 8 atoms): 18 to 26 s each on 8 vCPUs (AMD EPYC, Intel Xeon).", "r²SCAN+rVV10 single point of a molecule in our DFT code, with a search for lower electronic states, 2 runs (4 to 8 atoms): 19 to 26 s each on 8 vCPUs (AMD EPYC, Intel Xeon).", "r²SCAN+rVV10 search for saddles and their ends in our DFT code, with the learned potential PET-MAD choosing the steps, 2 runs (166 atoms): 2,992 to 7,085 s each on 16 vCPUs (AMD EPYC).", "search for the lowest product with the learned potential PET-MAD and D3(BJ) (166 atoms): 330 s on 16 vCPUs (AMD EPYC).", "rev-vdW-DF2 single point of a molecule in our DFT code, with a search for lower electronic states, 2 runs (4 to 8 atoms): 9 to 16 s each on 8 vCPUs (AMD EPYC).", "RPBE single point of a molecule in our DFT code, with a search for lower electronic states, 2 runs (4 to 8 atoms): 6 to 10 s each on 8 vCPUs (AMD EPYC, Intel Xeon).", "HSE06-D3(BJ) single point of a molecule in our DFT code, with a search for lower electronic states, 2 runs (4 to 8 atoms): 13 to 16 s each on 8 vCPUs (AMD EPYC).", "ωB97M-V single point of a molecule in our DFT code, with a search for lower electronic states, 2 runs (4 to 8 atoms): 36 to 44 s each on 8 vCPUs (AMD EPYC).", "rev-vdW-DF2 single point in our DFT code, with a search for lower electronic states, 6 runs (158 to 166 atoms): 80 to 159 s each on 16 vCPUs (AMD EPYC).", "RPBE single point in our DFT code, with a search for lower electronic states, 6 runs (158 to 166 atoms): 72 to 114 s each on 16 vCPUs (AMD EPYC, Intel Xeon).", "HSE06-D3(BJ) single point in our DFT code, with a search for lower electronic states, 6 runs (158 to 166 atoms): 25 to 66 s each on one H200.", "ωB97M-V single point in our DFT code, with a search for lower electronic states, 6 runs (158 to 166 atoms): 73 to 161 s each on one H200.", "r²SCAN+rVV10 force constants by finite differences in our DFT code, 6 runs (158 to 166 atoms): 298 to 1,664 s each on 16 vCPUs (AMD EPYC).", "r²SCAN+rVV10 force constants by finite differences in our DFT code, 2 runs (4 to 8 atoms): 60 to 83 s each on 8 vCPUs (AMD EPYC, Intel Xeon)."]}